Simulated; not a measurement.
{"formula": "Cu5Au5Al2", "space_group": "C2/m", "property": "plasma frequency and Fermi velocity", "method": {"name": "r²SCAN", "program": "The DFT code and BoltzTraP2 26.3.1", "known_error": "In our tests on 28 metals, its plasma frequencies missed the measured ones by 13% in the median and were mostly too high, most of all in the magnets Fe and FeSn, at 1.7 and 2.6 times the measured."}, "notes": ["BoltzTraP2 interpolated the bands from 6860 irreducible k-points. The sums over the Fermi surface are at 300 K, without spin–orbit coupling. The plasma frequency is Drude's, unscreened. All electrons are taken to have one mean free path λ, which isn't calculated. Correlations that make electrons heavier are left out."], "values": {"plasma_frequency_eV": 6.94, "rms_fermi_velocity_1e5_m_per_s": 9.65, "resistivity_times_mean_free_path_1e-16_ohm_m2": 10.1, "lowest_plasma_frequency_eV": 6.82, "highest_plasma_frequency_eV": 7.1, "resistivity_times_mean_free_path_along_best_axis_1e-16_ohm_m2": 9.8, "resistivity_times_mean_free_path_along_worst_axis_1e-16_ohm_m2": 10.6}, "structure": {"cell": {"a": 11.573, "b": 3.812, "c": 8.797, "beta": 116.01}, "sites": [["Cu", "2a", 0, 0, 0], ["Cu", "4i", 0.0776, 0, 0.7423], ["Cu", "4i", 0.1654, 0, 0.5009], ["Au", "2d", 0, 0.5, 0.5], ["Au", "4i", 0.2375, 0, 0.2571], ["Au", "4i", 0.35, 0, 0.0202], ["Al", "4i", 0.416, 0, 0.7406]], "relaxed_in": "r²SCAN", "starting_structure": "a calculated one from the Alexandria database"}, "ground_state": {"method": "r²SCAN", "program": "dft", "energy_above_hull_meV_per_atom": 11, "magnetic_order": "none"}, "notes_on_the_results": {"notes": ["The plasma frequency is 7.10 eV at 12° from [10−1], 6.91 along b and 6.82 at 5° from [101], with a root mean square of 6.94. On their own k-mesh, these sums have 0.29 states per eV and atom at the Fermi level.", "The resistivity times λ is 9.80 × 10⁻¹⁶ Ω m² at 4° from [10−1], 10.1 along b and 10.6 at 14° from [101], with a harmonic mean of 10.1."]}, "run_times": {"this_property": ["r²SCAN single point with band energies, 20 runs (12 atoms, 240 k-points): from 27 s (bands at 457 k-points) to 79 s (bands at 793 k-points) on 16 vCPUs (Intel Xeon), summing to 15 min.", "BoltzTraP2, band interpolation and Boltzmann transport, 4 runs (12 atoms, 7 bands): from 12 s (124 irreducible k-points) to 36 s (2,378 irreducible k-points) on 4 vCPUs (Intel Xeon), summing to 83 s.", "BoltzTraP2, band interpolation and Boltzmann transport (12 atoms, 7 bands, 6,860 irreducible k-points): 2.0 min on 32 vCPUs (Intel Xeon).", "Together these used 5.2 vCPU-hours."]}}